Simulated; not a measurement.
{"formula": "HfMoCo4", "space_group": "F-43m", "property": "Bader charges", "method": {"name": "r²SCAN, with Bader's analysis of the density", "program": "our DFT code", "known_error": "In our tests on over 100 crystals, our DFT code's and VASP's mean charges of an element differed by 0.01 e in the median, and by about 0.3 e at most, in perchlorates, where our DFT code's match a calculation with all the electrons."}, "notes": ["A Bader charge is not an oxidation state: in a salt it's usually smaller, and in an alloy it also counts how the atoms share the space.", "Our own script averages the atoms' charges, and gives any maximum of the density on a bond between two like atoms of a non-metal or metalloid to those atoms.", "Electrons between the atoms, as in an electride, count as an atom's unless the density has a maximum there.", "The values leave out spin–orbit coupling.", "The remaining notes are on the crystal's structure and ground state.", "r²SCAN puts the magnetic metals Cr, Fe and Co too low in energy beside many of their compounds, so one that has been made can seem unstable, most of all where that element is among its competing phases.", "r²SCAN can give a metal moments that are too large, or that the real one lacks, and can choose the wrong order."], "structure": {"cell": {"a": 6.8}, "sites": [["Hf", "4a", 0, 0, 0], ["Mo", "4c", 0.25, 0.25, 0.25], ["Co", "16e", 0.6247, 0.6247, 0.6247]], "relaxed_in": "r²SCAN", "starting_structure": "a calculated one from the Alexandria database"}, "values": {"mean_charges_e": {"Hf": 1.55, "Mo": 0.12, "Co": -0.42}, "mean_basin_volumes_Å3": {"Hf": 12.8, "Mo": 16.5, "Co": 12.3}}, "ground_state": {"method": "r²SCAN", "program": "our DFT code", "energy_above_hull_meV_per_atom": 93, "magnetic_order": "ferromagnetic"}, "run_times": {"this_property": ["Our DFT code, r²SCAN single point with Bader charges (6 atoms, 10×10×10 k-mesh, spin-polarised): 77 s on 4 vCPUs (Intel Xeon)."]}}